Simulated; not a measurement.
{"formula": "ZrPt5Zn4", "space_group": "P4/mmm", "property": "plasma frequency and Fermi velocity", "method": {"name": "r²SCAN", "program": "The DFT code and BoltzTraP2 26.3.1", "known_error": "In our tests on 28 metals, its plasma frequencies missed the measured ones by 13% in the median and were mostly too high, most of all in the magnets Fe and FeSn, at 1.7 and 2.6 times the measured."}, "notes": ["BoltzTraP2 interpolated the bands from 2189 irreducible k-points. The sums over the Fermi surface are at 300 K, without spin–orbit coupling. The plasma frequency is Drude's, unscreened. All electrons are taken to have one mean free path λ, which isn't calculated. Correlations that make electrons heavier are left out.", "These are the figures of the magnetic order that is given, and can change much with that order."], "caution": "The crystal's structure or ground state is in some doubt; see the notes after the results.", "values": {"plasma_frequency_eV": 5.34, "rms_fermi_velocity_1e5_m_per_s": 6.4, "resistivity_times_mean_free_path_1e-16_ohm_m2": 12.2, "lowest_plasma_frequency_eV": 4.64, "highest_plasma_frequency_eV": 5.66, "resistivity_times_mean_free_path_along_best_axis_1e-16_ohm_m2": 10.1, "resistivity_times_mean_free_path_along_worst_axis_1e-16_ohm_m2": 21.2, "spin_polarisation_of_current_percent": 5}, "structure": {"cell": {"a": 3.045, "c": 16.1}, "sites": [["Zr", "1a", 0, 0, 0], ["Pt", "1d", 0.5, 0.5, 0.5], ["Pt", "2h", 0.5, 0.5, 0.1201], ["Pt", "2h", 0.5, 0.5, 0.3121], ["Zn", "2g", 0, 0, 0.2165], ["Zn", "2g", 0, 0, 0.4058]], "relaxed_in": "r²SCAN", "starting_structure": "a calculated one from the Alexandria database"}, "ground_state": {"method": "r²SCAN", "program": "dft", "energy_above_hull_meV_per_atom": 75, "magnetic_order": "ferromagnetic", "kind_of_order_is_decided_in_this_method": false}, "notes_on_the_results": {"notes": ["The plasma frequency is 5.66 eV in the ab plane and 4.64 along c, with a root mean square of 5.34.", "The resistivity times λ is 10.1 × 10⁻¹⁶ Ω m² in the ab plane and 21.2 along c, with a harmonic mean of 12.2.", "The mean plasma frequency is 3.86 eV for the majority spin and 3.69 eV for the minority spin, which add in squares. In these sums the two spins have 0.21 and 0.19 states per eV and atom, with root-mean-square velocities of 6.36 and 6.45 × 10⁵ m/s. With one relaxation time, the current's spin polarisation is 5%, in favour of the majority spin.", "The remaining notes are on the crystal's structure and ground state.", "The magnetic order is undecided, since the lowest states are too close to rank with confidence. DFT often gives a metal weak moments that the real one lacks, so this one's may not be real."]}, "run_times": {"this_property": ["r²SCAN single point with band energies, 13 runs (10 atoms, 576 k-points, spin-polarised): from 19 s (bands at 63 k-points) to 41 s (bands at 320 k-points) on 16 vCPUs (AMD EPYC), summing to 6.3 min.", "BoltzTraP2, band interpolation and Boltzmann transport, 5 runs (10 atoms, 22 bands): from 22 s (144 irreducible k-points) to 62 s (2,189 irreducible k-points) on 4 vCPUs (Intel Xeon), summing to 2.8 min.", "Together these used 1.9 vCPU-hours."]}}